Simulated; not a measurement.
{"formula": "MnPtGa", "space_group": "P6_3/mmc", "property": "relaxed structure and ground state", "method": {"name": "revPBE+D3", "program": "dft", "in_general": "The crystal is relaxed with density functional theory in a plane-wave PAW code, using revPBE+D3, with spin. That is revPBE, a GGA functional, with the D3(BJ) correction for dispersion forces. DFT starts from a learned potential's guess (PET-MAD or PET-OMat) where that lies near the starting structure, and from the starting structure too where the guess goes far. A few collinear magnetic orders are tried wherever a moment survives, and the relaxation keeps the starting symmetry unless such an order lowers it. All this is at 0 K, for perfectly ordered crystals, without zero-point energy, spin–orbit coupling or a Hubbard U."}, "structure": {"cell": {"a": 4.295, "c": 5.388}, "sites": [["Mn", "2a", 0, 0, 0], ["Pt", "2c", "1/3", "2/3", 0.25], ["Ga", "2d", "1/3", "2/3", 0.75]], "relaxed_in": "revPBE+D3", "starting_structure": "a measured one from the Crystallography Open Database", "before_relaxation": {"space_group": "P6_3/mmc", "cell": {"a": 4.328, "c": 5.576}, "sites": [["Mn", "2a", 0, 0, 0], ["Pt", "2c", "1/3", "2/3", 0.25], ["Ga", "2d", "1/3", "2/3", 0.75]]}}, "values": {"volume_Å3_per_atom": 14.34, "density_g_per_cm3": 12.34, "formation_energy_eV_per_atom": -0.46, "band_gap_eV": 0.0, "magnetic_order": "antiferromagnetic", "net_spin_moment_μB_per_formula_unit": 0.0, "largest_atomic_spin_moment_μB": 3.47}, "measured": ["Measured at an unlisted temperature: a = 4.328 Å and c = 5.576 Å (Journal of the Less-Common Metals 99, 125, 1984; COD 1523336). The relaxed volume is 4.8% smaller."], "notes_on_the_results": {"notes": ["Relaxed MnPtGa: space group P6_3/mmc, 6 atoms in the primitive cell, 14.34 Å³ per atom, 12.34 g/cm³", "Neighbours: Mn has 2 Mn at 2.69 Å, 6 Pt at 2.82 Å and 6 Ga at 2.82 Å. Pt has 5 Ga (3 at 2.48 and 2 at 2.69 Å) and 6 Mn at 2.82 Å. Ga has 5 Pt (3 at 2.48 and 2 at 2.69 Å) and 6 Mn at 2.82 Å. The shortest Pt–Pt distance is 3.66 Å and Ga–Ga 3.66 Å.", "Formation energy: −0.460 eV per atom, from antiferromagnetic γ-Mn (space group I4/mmm, not its usual form), fcc Pt (space group Fm-3m) and α-Ga (space group Cmce).", "Magnetism: antiferromagnetic, with no net moment. Spins are opposed in half of the Mn–Mn pairs at 2.69 Å. The spins form (001) layers 2.7 Å apart, two up and two down. The moments within atomic spheres, whose radii are about 0.4 of each atom's shortest bond and so grow with it, are Mn ±3.47; Pt ±0.11 and 0.00; Ga ±0.05 and 0.00 μB.", "This is the lowest state found from six collinear starts. On the structure relaxed from parallel spins, rougher runs with fewer k-points give the states these energies in meV per Mn, by the share of Mn–Mn pairs that are opposed: this order (half at 2.67 Å and none at 4.30 Å), −9.7; all at 2.67 Å and none at 4.30 Å, −2.3; parallel, 0; none at 2.67 Å and 2/3 at 4.30 Å, +53. With each relaxed and with the full k-points, this state lies 14.3 meV per Mn below parallel spins. The list leaves out further states, from +64 up.", "Band gap (revPBE+D3): none, so it is a metal. The density of states at the Fermi level, averaged over about 0.1 eV, is 0.59 per eV per atom."]}, "run_times": {"this_calculation": ["revPBE+D3 single point, 13 runs (spin-polarised): from 4 s (6 atoms, 108 k-points) to 34 s (12 atoms, 720 k-points) on 4 vCPUs (AMD EPYC), summing to 2.7 min.", "revPBE+D3 relaxation, 2 runs (6 atoms, 567 k-points, spin-polarised): 10 s (5 steps) and 11 s (8 steps) on 4 vCPUs (AMD EPYC).", "revPBE+D3 relaxation, 4 runs (spin-polarised): from 6 s (6 atoms, 1,440 k-points, 4 steps) to 31 s (12 atoms, 324 k-points, 5 steps) on 16 vCPUs, summing to 62 s.", "revPBE+D3 single point with band energies (12 atoms, 720 k-points, bands at 120 k-points, spin-polarised): 22 s on 16 vCPUs (AMD EPYC).", "s-dftd3, D3 dispersion energies at several volumes (6 atoms): 1 s on 4 vCPUs (AMD EPYC).", "Together these used 35 vCPU-minutes."]}}